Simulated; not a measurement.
{"formula": "K3YAc2O6", "space_group": "C2/m", "property": "spin–orbit splittings at the band edges", "method": {"name": "r²SCAN with spin–orbit coupling", "program": "dft", "known_error": "In our tests on 11 semiconductors with no atom heavier than tellurium, r²SCAN's split-off energies were typically 5% under the measured ones (in Carrier and Wei, arXiv:cond-mat/0403409), while its gaps are usually too narrow, and its spin splittings have had only one test against measurement (Sakano et al., arXiv:1205.3005)."}, "notes": ["The bands, and so the gap, were made self-consistent with spin–orbit coupling, with no atom moved.", "The crystal has an inversion, which with time reversal keeps every level twofold, so no band's spins are split.", "Coordinates of k are in the reciprocal axes of the conventional cell.", "The remaining notes are on the crystal's structure and ground state.", "The gap in r²SCAN is typically 20 to 30% too narrow, by our tests.", "With spin–orbit coupling a gap in r²SCAN is usually too narrow, so it needn't be nearer the real one than the gap without."], "structure": {"cell": {"a": 6.438, "b": 11.169, "c": 6.601, "beta": 108.82}, "sites": [["K", "2a", 0, 0, 0], ["K", "4g", 0, 0.3414, 0], ["Y", "2d", 0, 0.5, 0.5], ["Ac", "4h", 0, 0.1671, 0.5], ["O", "4i", 0.2528, 0, 0.692], ["O", "8j", 0.2191, 0.345, 0.6938]], "relaxed_in": "r²SCAN", "starting_structure": "a calculated one from the Alexandria database"}, "values": {"r²SCAN_gap_without_the_coupling_eV": 3.9, "r²SCAN_gap_with_the_coupling_eV": 3.71, "valence_top_at": "zone-boundary point k = (0, 1, 0)", "conduction_bottom_at": "Γ", "valence_spin_splitting_meV": 0, "valence_spin_splitting_coefficient_α_eV_Å": 0, "conduction_spin_splitting_meV": 0, "conduction_spin_splitting_coefficient_α_eV_Å": 0}, "ground_state": {"method": "r²SCAN", "program": "dft", "energy_above_hull_meV_per_atom": 18, "magnetic_order": "none"}, "notes_on_the_results": {"notes": ["Without the coupling, neither edge is a threefold level that lies clear of the other bands, so no split-off energy is given."]}, "run_times": {"this_property": ["r²SCAN+SOC single point with band energies (12 atoms, 36 k-points, with a search for the band edges over many further k-points): 3.0 min on 16 vCPUs (Intel Xeon)."]}}